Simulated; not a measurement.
{"formula": "BaCo4InO7", "space_group": "P1", "property": "effective masses", "method": {"name": "r²SCAN+U without spin–orbit coupling or phonons, as the bare bands' conductivity masses, averaged over each edge's carriers at 300 K", "program": "The DFT code and BoltzTraP2 26.3.1"}, "notes": ["A carrier's mass is the harmonic mean over directions.", "The distance to the next band is the least at one k-point, among the states within 0.1 eV of the edge.", "A density-of-states mass is that of one band with both spins which would hold as many carriers.", "Spin–orbit coupling on its heavy atoms can change the masses markedly.", "The moments are held in their order, which a real crystal may have lost at 300 K. Another order, even of nearly the same energy, can halve or double a heavy mass.", "Values are capped at 50 mₑ. A heavier mass is only rough, and the interpolation's noise can make it far too light.", "These masses can depend strongly on the U, and with the same U two codes differed by a quarter in one of our tests. Real carriers in such a crystal may hop as small polarons, which are left out.", "Coordinates of k are in the reciprocal axes of the conventional cell.", "The remaining notes are on the crystal's structure and ground state.", "In our tests on oxides, the gap in r²SCAN with a U missed measured ones by 0.5 eV on average, and was about as often too wide as too narrow.", "r²SCAN+U can choose the wrong magnetic order, or give one to a crystal that really has none.", "With a U, an order of the d orbitals can distort a crystal far more than it really does."], "caution": "Some of these results are doubtful; see the notes after them.", "structure": {"cell": {"a": 6.215, "b": 6.236, "c": 10.156, "alpha": 90.29, "beta": 90.16, "gamma": 119.88}, "sites": [["Ba", "1a", 0, 0, 0], ["Ba", "1a", 0.3281, 0.6735, 0.5052], ["Co", "1a", 0.0117, 0.498, 0.8145], ["Co", "1a", 0.3216, 0.1593, 0.3152], ["Co", "1a", 0.4831, 0.9994, 0.8149], ["Co", "1a", 0.5051, 0.5236, 0.8196], ["Co", "1a", 0.6574, 0.3375, 0.5647], ["Co", "1a", 0.6698, 0.3347, 0.0654], ["Co", "1a", 0.8175, 0.6835, 0.3151], ["Co", "1a", 0.8534, 0.1817, 0.3157], ["In", "1a", 0.3238, 0.6789, 0.1246], ["In", "1a", 0.9985, 0.9971, 0.6232], ["O", "1a", 0.0056, 0.4437, 0.0039], ["O", "1a", 0.1391, 0.8365, 0.2319], ["O", "1a", 0.154, 0.8232, 0.7419], ["O", "1a", 0.1833, 0.3711, 0.2665], ["O", "1a", 0.1983, 0.3478, 0.7405], ["O", "1a", 0.3219, 0.1103, 0.5026], ["O", "1a", 0.4469, 0.0005, 0.0033], ["O", "1a", 0.541, 0.5504, 0.0022], ["O", "1a", 0.6609, 0.8676, 0.2483], ["O", "1a", 0.664, 0.3473, 0.7592], ["O", "1a", 0.6709, 0.3354, 0.2595], ["O", "1a", 0.6879, 0.8545, 0.7612], ["O", "1a", 0.7731, 0.6719, 0.5034], ["O", "1a", 0.8685, 0.2032, 0.5024]], "relaxed_in": "r²SCAN+U (U = 2.3 eV on Co)", "starting_structure": "a calculated one from the Materials Project"}, "values": {"electron_mass_mₑ": 7.8, "electron_masses_by_direction_mₑ": {"at 12° from the normal to the ac plane": 3.7, "at 12° from a": 9.2, "along c": "over 50"}, "electron_density_of_states_mass_mₑ": 6.2, "effective_density_of_conduction_states_at_300_K_per_cm3": 3.8e+20, "conduction_bottom_at": "near k = (0.33, 0.12, 0.28)", "distance_to_the_next_conduction_band_of_its_spin_eV": 0.5, "distance_to_the_conduction_bottom_of_the_other_spin_eV": 0.05, "hole_mass_mₑ": 4.5, "hole_masses_by_direction_mₑ": {"at 7° from b": 3.0, "at 21° from the normal to the bc plane": 4.8, "at 19° from the normal to the ab plane": 7.8}, "hole_density_of_states_mass_mₑ": 3.0, "effective_density_of_valence_states_at_300_K_per_cm3": 1.3e+20, "valence_top_at": "zone-boundary point k = (0.5, 0, 0)", "distance_to_the_next_valence_band_of_its_spin_eV": 0.09, "distance_to_the_valence_top_of_the_other_spin_eV": 0.03}, "ground_state": {"method": "r²SCAN+U", "program": "dft", "energy_above_hull_meV_per_atom": 17, "magnetic_order": "ferrimagnetic"}, "notes_on_the_results": {"notes": ["Electrons, whose edge lies at a point near k = (0.33, 0.12, 0.28): 3.67 mₑ at 12° from the normal to the ac plane, 9.18 at 12° from a and 320 along c, with a harmonic mean of 7.80. Their density-of-states mass, that of one band with both spins which would hold as many carriers as all their valleys do, is 6.17 mₑ. At the edge's own wavevector, the next band of its spin lies 0.79 eV higher. Among the states within 0.1 eV of the edge, that vertical distance falls to about 0.50 eV. The other spin's edge lies about 0.05 eV higher.", "The gap of these bands, 0.74 eV, is well under HSE06's, 1.76, but HSE06 can overstate the gaps of such compounds, so either may be the nearer.", "The remaining notes are on the crystal's structure and ground state.", "The crystal's relaxation moved far from the starting structure.", "The crystal's relaxation began in space group P6_3mc with 26 atoms in the primitive cell, and didn't keep that symmetry.", "Its opposed Co moments are equal, as in an antiferromagnet, and it counts as ferrimagnetic only because no symmetry relates their sites."], "on_the_method": {"known_error": "We have no test on magnets or on bands as narrow as its electrons' and holes', whose masses depend strongly on the functional and the U, and whose real carriers often hop as small polarons."}}, "run_times": {"this_property": ["r²SCAN+U single point with band energies, 5 runs (26 atoms, 120 k-points, spin-polarised): from 65 s (bands at 1 k-point) to 7.4 min (bands at 285 k-points) on 16 vCPUs (AMD EPYC), summing to 18 min.", "BoltzTraP2, band interpolation and Boltzmann transport (26 atoms, 13 bands, 339 irreducible k-points): 5 s on 4 vCPUs (AMD EPYC).", "Together these used 4.8 vCPU-hours."]}}